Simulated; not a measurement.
{"fragment": "SiCl4", "formula": "SiCl4", "covered_by": "CO*, 9 in the cell, or 7.8 a nm²", "face": "NiSi₂(111)", "about": "Part of a network of reactions for the thermal atomic layer deposition of NiSi2 on itself. The slab was cut from the crystal at rev-vdW-DF2's lattice (a = 5.437 Å), and is 10.9 Å thick, with its lowest 50% of atoms held and Si outermost. In rev-vdW-DF2 it had the lowest surface energy of 18 endings of 9 low-index faces that aren't polar, each in its smallest cell, at chemical potentials midway between those of the film's equilibria with its two neighbouring solids. In rev-vdW-DF2's tests of this slab with Cl, CO and an adatom, a finer k-mesh than the energies' moved an energy of adsorption by up to 0.02 eV (2.5%), a wider cell (where the site was the same) by 0.009 eV (1.1%), and more held layers by 0.01 eV (1.2%), where the percentages are of those energies' mean size.", "method": "Plane-wave PAW DFT in our DFT code. rev-vdW-DF2 made the structures and vibrations, from starts that learned potentials proposed, and r²SCAN+rVV10, optB88-vdW and RPBE are single points on those structures. optB88-vdW is close kin to rev-vdW-DF2, so their agreement shows little. RPBE has no dispersion, so it binds large fragments too weakly, to the slab and to each other. A star marks what is adsorbed. Energies are electronic, with no zero-point energy unless they say so. PET-MAD ran with D3 dispersion. The slab is Ni36Si72, with its lowest 54 atoms held, in a cell of 1.15 nm² by 30 Å, with a dipole correction. Its k-mesh is 2×2 shifted for structures and 3×3 shifted for energies, which are extrapolated from a Gaussian smearing of 0.2 eV. Each energy had a search for lower electronic states. rev-vdW-DF2's also tested for a magnet, and the other methods have spin only where it found one. In a bond or a structure the slab's atoms are marked (s) and the layer's (l), and z is from the slab's highest atom under the layer alone. Atoms count as bonded within 1.22 times the sum of their covalent radii plus 0.1 Å, and hollows of different stacking aren't told apart. Wavenumbers are with the slab held still, so by the reduced mass the stretch of a bond to one of its atoms is too low, by up to about half where that atom is much the lighter. The layer is held still too, so the stretch of a heavy atom's bond to one of its light atoms can be several times too low. The layer's copies are spectators, and whatever the equation names is added to them. Every structure has that same count, which stay whole on the slab but are arranged anew, and its energy is taken against the layer alone, as its own search arranged it, which needn't be the lowest way. What is added can squeeze the spectators into the rest of a small cell, which can cost more than on a wide face at this coverage. Only a metal atom that is added, bare or in a complex, may bond to spectators, and not if one of its ligands is their like. Any other bond to one counts as another species, and so as another step. Whether such a layer would form, or last at a process's temperature, isn't tested here.", "the_layer_alone_in_rev-vdW-DF2": {"copies_by_their_bonds": {"C to 1 Si": 5, "C to 1 Ni and 1 Si": 4}}, "known_errors": ["Against 9 binding energies of H, O and small molecules on Ru, Rh and Ir, derived from measurements, the mean absolute error was 0.33 eV (29% of the mean size) in rev-vdW-DF2, 0.49 (43%) in r²SCAN+rVV10, 0.33 (29%) in optB88-vdW and 0.29 (25%) in RPBE. In rev-vdW-DF2, all of them were too strong. RPBE's error is mostly that of NH₃ and two alkanes, which it binds too weakly or not at all. In rev-vdW-DF2, 7 differences between them of over 0.2 eV (0.61 on average) were 25% off, and 100% had the right sign. So rev-vdW-DF2 missed our pass mark (0.2 eV and 25%, with differences under 50% off and 85% right in sign). Trends between faces are barely tested. No measured case had a halogen, a precursor or a large ligand, or was on Mo or a compound.", "That check is of clean faces. Among spectators only two values were checked, water's binding among O on Ru and CO's barrier to burning among O on Rh (with 0.44 of a layer, against the measured 0.5), and the mean absolute error was 0.18 eV (20% of the mean size) in rev-vdW-DF2, 0.33 (37%) in r²SCAN+rVV10, 0.18 (21%) in optB88-vdW and 0.27 (30%) in RPBE. These are too few for a pass.", "A lower arrangement may exist. A fragment that is no step's reactant has seldom had such a start.", "Of 161 random states and tops on covered faces, a search twice as long from another seed found one lower by over 0.1 eV for 29 (18%), by 1.12 eV at most, and only a higher one for 25. It found one for 1 of the 2 that had none.", "In 14 random cases with no spin in the narrower cells, VASP's r²SCAN+rVV10 gave the saddles' heights over their two ends within 0.008 eV of this program's on average (1.0% of their mean size), and 0.04 eV at worst."], "search": "The learned potential PET-MAD relaxed 112 starts, and then 64 changes to the lowest. The starts brought the free molecule down onto the layer or into a hole in it, or took its poses from the clean face, so a lower form may lie behind a barrier. Some were set aside, as two spectators came within bonding distance (32 starts); a spectator rose out of contact with the slab (1 start). Another learned potential relaxed the lowest again. DFT relaxed 5 of the proposed structures.", "reaction": "SiCl4(g) → SiCl4*", "its_energy_eV": {"covered": {"rev-vdW-DF2": -0.48, "r²SCAN+rVV10": -0.53, "optB88-vdW": -0.67, "RPBE": 0.4, "range": "1.07 eV, 206% of their mean size (0.19 eV without RPBE)", "signs": "differ, but only by RPBE's"}, "clean": {"rev-vdW-DF2": -0.4, "r²SCAN+rVV10": -0.42, "optB88-vdW": -0.52, "RPBE": 0.23}}, "rise_from_the_clean_face_eV": {"rev-vdW-DF2": -0.08, "r²SCAN+rVV10": -0.11, "optB88-vdW": -0.15, "RPBE": 0.17, "range": "0.32 eV, 251% of their mean size (0.07 eV without RPBE)", "signs": "differ, but only by RPBE's"}, "in_rev-vdW-DF2": {"bonded": "it lies clear of the slab", "bonded_on_the_clean_face": "no bond to the slab", "bonds_to_the_slab_Å": "none, and the nearest contact is 3.63 Å", "own_bonds_Å": {"Cl1–Si2": 2.03, "Si2–Cl3": 2.04, "Si2–Cl4": 2.03, "Si2–Cl5": 2.04}, "bader_charge_e": 0.02, "bader_charges_e": {"Cl1": -0.7, "Si2": 2.87, "Cl3": -0.72, "Cl4": -0.71, "Cl5": -0.71}, "work_function_eV": {"the_layer_alone": 5.31, "with_it": 5.14}, "wavenumbers_cm-1": "19 24 34 35 44 57 141 143 204 208 209 396 569 590 596", "to_the_nearest_spectators_Å": ["Cl5–O(l) 3.25", "Cl3–O(l) 3.28", "Si2–O(l) 3.44"], "structure_Å": "Cl1 0.00 0.00 5.30; Si2 -1.78 0.35 4.40; Cl3 -1.64 1.99 3.19; Cl4 -3.22 0.69 5.80; Cl5 -2.33 -1.26 3.27; O(l) -5.03 -2.52 1.95; O(l) -4.14 3.72 1.96; O(l) 0.61 -0.28 2.01"}, "doubts": ["Some of these results are doubtful; see the notes after them."], "notes_on_the_results": {"doubts": ["In rev-vdW-DF2 1 of 5 starts of SiCl4* didn't stay as they were. The lowest of those bonded to a spectator, or changed or pushed off one, 0.50 eV below the given state, which may be short-lived.", "The layer itself may not last. In rev-vdW-DF2 a structure of it in which two copies came within bonding distance lay 0.56 eV lower, and was set aside."]}, "run_times": ["a search for a fragment's layers with the learned potential PET-MAD (144 atoms): 4,482 s on 16 vCPUs (AMD EPYC).", "anneals by molecular dynamics, and relaxations with a learned potential, and not DFT (126 atoms): 130 s on one shared H100.", "relaxations with a learned potential, and not DFT, 2 runs (126 to 131 atoms): 2 s each on one shared H100.", "rev-vdW-DF2 relaxation of a slab in our DFT code, 9 runs (126 to 131 atoms): 281 to 661 s each on 16 vCPUs (AMD EPYC, Intel Xeon).", "rev-vdW-DF2 single point on a slab in our DFT code, with a search for lower electronic states, 4 runs (126 to 131 atoms): 54 to 514 s each on 16 vCPUs (AMD EPYC, Intel Xeon).", "a search for a fragment's poses with the learned potential PET-MAD (113 atoms): 900 s on 16 vCPUs (AMD EPYC).", "a search for a fragment's poses among spectators with the learned potential PET-MAD (131 atoms): 901 s on 16 vCPUs (AMD EPYC).", "r²SCAN+rVV10 single point on a slab in our DFT code, with a search for lower electronic states, 2 runs (126 to 131 atoms): 183 to 205 s each on 16 vCPUs (AMD EPYC).", "optB88-vdW single point on a slab in our DFT code, with a search for lower electronic states, 2 runs (126 to 131 atoms): 157 to 225 s each on 16 vCPUs (Intel Xeon).", "RPBE single point on a slab in our DFT code, with a search for lower electronic states, 2 runs (126 to 131 atoms): 95 to 107 s each on 16 vCPUs (AMD EPYC, Intel Xeon).", "rev-vdW-DF2 force constants of an adsorbate by finite differences in our DFT code (131 atoms): 791 s on 16 vCPUs (AMD EPYC)."]}